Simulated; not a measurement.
{"material": "amorphous Si oxynitride with 69% N", "nominal_atomic_percent": {"N": 41.26, "O": 18.54, "Si": 40.21}, "how_its_cells_were_made": "The learned potential PET-MAD-S 1.6 cooled 6 melts of about 102 atoms (starting temperature 3600 to 4400 K) at 78 to 97 K/ps, with its pressure corrected to DFT's, to 45% of their starting temperature, and then to 300 K in a few ps. VASP, in r²SCAN+rVV10 without spin, then relaxed each glass's atoms and volume at 0 K. Springs kept the hot anions from pairing. So fast a quench leaves more disorder than a real glass has, and the composition may really crystallise or unmix.", "cell": "Number 2 of 6. One cell's values scatter about the glass's.", "atoms_in_the_cell": {"N": 42, "O": 19, "Si": 41}, "structure": {"method": "A learned potential's quench, last relaxed in r²SCAN+rVV10 by our DFT code.", "cubic_cell_side_angstrom": 10.696, "positions_angstrom": {"N": [[7.58, 1.01, 9.49], [9.61, 9.91, 0.67], [8.96, 1.87, 7.04], [8.18, 10.4, 4.8], [3.98, 9.16, 1.0], [1.0, 1.32, 6.53], [8.1, 0.84, 2.0], [4.1, 2.67, 3.26], [5.89, 0.71, 3.66], [0.16, 3.89, 7.81], [2.0, 4.81, 9.59], [10.2, 10.5, 8.56], [1.8, 4.22, 1.63], [0.02, 9.41, 5.93], [5.45, 5.12, 3.36], [5.62, 1.58, 1.01], [10.24, 3.7, 5.49], [6.65, 9.89, 0.5], [9.69, 5.68, 9.33], [8.11, 7.67, 10.64], [2.3, 10.21, 7.44], [3.31, 6.52, 2.12], [5.67, 6.99, 1.23], [8.24, 5.86, 3.28], [9.73, 8.04, 4.17], [5.49, 8.19, 9.4], [8.36, 4.79, 7.13], [1.66, 10.16, 10.27], [2.8, 5.07, 4.31], [2.23, 5.8, 6.99], [7.72, 8.87, 2.66], [4.27, 1.33, 6.39], [4.11, 0.22, 9.93], [3.07, 0.28, 4.56], [6.77, 5.57, 9.67], [6.46, 2.71, 7.24], [4.43, 4.62, 0.51], [9.98, 3.83, 2.61], [5.44, 2.95, 9.49], [5.49, 9.65, 5.73], [7.06, 7.84, 5.18], [1.33, 2.32, 3.74]], "O": [[4.3, 7.03, 5.61], [4.84, 3.93, 5.64], [2.67, 0.71, 1.94], [10.31, 6.52, 6.33], [7.5, 3.66, 4.89], [3.4, 3.32, 7.7], [0.02, 8.05, 9.89], [7.79, 9.95, 7.36], [0.12, 1.59, 1.34], [10.62, 3.51, 10.58], [3.04, 2.5, 10.64], [6.85, 3.23, 2.55], [8.11, 3.46, 9.38], [4.43, 5.39, 8.61], [4.83, 8.43, 3.47], [10.35, 10.61, 3.28], [1.76, 7.52, 5.02], [10.05, 6.31, 1.17], [0.56, 5.95, 3.3]], "Si": [[5.64, 2.11, 2.64], [5.33, 8.08, 4.99], [7.37, 10.53, 3.27], [0.55, 10.44, 7.16], [4.84, 5.63, 1.81], [9.75, 9.74, 4.51], [2.73, 1.53, 3.39], [0.33, 4.5, 9.37], [5.32, 4.66, 9.72], [2.09, 5.52, 2.81], [7.2, 9.48, 5.91], [2.95, 4.89, 8.1], [8.6, 0.47, 8.13], [0.2, 7.72, 5.4], [2.8, 6.34, 5.57], [9.81, 5.57, 2.58], [4.23, 4.17, 4.17], [2.79, 4.14, 0.25], [4.75, 2.88, 6.87], [0.13, 3.31, 4.01], [2.75, 10.4, 9.0], [10.03, 4.98, 6.7], [4.54, 1.93, 10.46], [0.36, 3.21, 1.4], [2.92, 10.39, 0.77], [2.64, 0.8, 6.18], [10.56, 2.55, 6.8], [7.84, 3.27, 6.43], [10.66, 9.66, 10.04], [8.18, 4.99, 8.85], [5.21, 9.41, 10.43], [9.63, 6.95, 10.43], [8.11, 7.57, 3.81], [6.44, 7.16, 10.31], [6.94, 2.48, 8.87], [8.06, 9.01, 0.97], [4.8, 0.33, 5.0], [7.11, 0.8, 0.52], [4.37, 7.88, 2.02], [7.08, 4.52, 3.55], [9.78, 0.46, 1.85]]}}, "density": {"method": "The volume that VASP's r²SCAN+rVV10 gave after the learned potential's quench.", "known_error": "It was 4% from the measured density (root mean square) in 45 oxide glasses and dense films.", "g_per_cm3": 2.77}, "thermal_conductivity": {"method": "Calculated by the harmonic theory of Allen and Feldman, in r²SCAN+rVV10 without spin, by our plane-wave PAW DFT code. That relaxed the cell's atoms again at its volume, to 0.003 eV/Å, and found its force constants by perturbation theory, at 500 eV and Γ. They were interpolated to 4×4×4 wavevectors, with the long-ranged forces of the Born charges. A mode's diffusivity sums its couplings to the others by the heat flux, and we gave that sum's delta function a Gaussian's standard deviation of 1.8 meV, which is four spacings of the lower half of the modes. The modes have Bose–Einstein statistics, and the structure is frozen at every temperature. Anharmonicity, the long free paths of sound waves, any electrons' heat and a film's interfaces are left out.", "known_error": "It usually reads low, and it failed its check on films. For about 55 bulk oxide glasses at room temperature, it gave a median 0.8 of the measured value, and 0.65 to 1.1 for eight in ten. About a quarter of those were measured as diffusivities, which we multiplied by our own heat capacities. For 19 oxide and nitride films the median was 0.8 too, but that range was 0.5 to 1.6, and it predicted the changes between one laboratory's films no better than assuming none. In–Zn and In–Ga–Zn oxides read 0.45 to 0.75, and no oxide of Hf or Zr could be checked. Other temperatures are nearly unchecked, and the cold values can be much lower still, as Si₃N₄'s was at 100 K.", "cautions": ["Some of these results are doubtful; see the notes after them."], "at_300_k_w_per_m_k": 1.23, "along_x_y_and_z_at_300_k_w_per_m_k": [1.34, 1.16, 1.18], "by_temperature_w_per_m_k": {"100 K": 0.46, "150 K": 0.734, "200 K": 0.946, "250 K": 1.11, "300 K": 1.23, "400 K": 1.39, "500 K": 1.49, "600 K": 1.56}, "notes_on_the_results": {"cautions": ["In this cell, halving or doubling the Gaussian changes the value at 100 K by 13%."]}}, "dielectric_response": {"method": "Perturbation theory in r²SCAN+rVV10 by our DFT code, on a shifted 2×2×2 mesh, with the ions' part from the harmonic modes at Γ. One soft mode can dominate that part in a cell.", "known_error": "These weren't themselves checked against measurements. In 356 oxide cells both constants were a median 2% above those of a method in VASP, whose static constant erred by about 25% against measured oxides. That one was 1.6 to 1.8 times too high for five of nine films with much La or Zr, and only 0.4 to 0.6 of the four highest measured constants, those of Nb₂O₅, SrTa₂O₆, LaLuO₃ and a bismuth borate.", "electronic_dielectric_constant": 3.41, "static_dielectric_constant": 6.77, "mean_born_charges_e": {"N": -2.27, "O": -1.94, "Si": 3.23}}, "run_times": ["r²SCAN+rVV10 relaxation, perturbation theory with a field and Allen–Feldman sums in our DFT code (102 atoms): 356 s on 16 vCPUs (AMD EPYC)."]}